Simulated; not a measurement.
{"material": "amorphous Ta₈₀Al₁₂Nb₈ oxide", "nominal_atomic_percent": {"Al": 3.55, "Nb": 2.37, "O": 70.41, "Ta": 23.67}, "how_its_cells_were_made": "The learned potential PET-MAD-S 1.6 cooled 6 melts of about 101 atoms (starting temperature 3900 to 4500 K) at 86 to 98 K/ps, with its pressure corrected to DFT's, to 45% of their starting temperature, and then to 300 K in a few ps. VASP, in r²SCAN+rVV10 without spin, then relaxed each glass's atoms and volume at 0 K. Springs kept the hot anions from pairing. So fast a quench leaves more disorder than a real glass has, and the composition may really crystallise or unmix.", "cell": "Number 3 of 6. One cell's values scatter about the glass's.", "atoms_in_the_cell": {"Al": 4, "Nb": 2, "O": 71, "Ta": 24}, "structure": {"method": "A learned potential's quench, last relaxed in r²SCAN+rVV10 by our DFT code.", "cubic_cell_side_angstrom": 11.325, "positions_angstrom": {"Al": [[7.64, 9.35, 4.16], [4.02, 6.56, 9.55], [0.84, 10.32, 9.34], [10.3, 7.61, 1.44]], "Nb": [[0.63, 6.97, 10.06], [9.96, 7.44, 5.55]], "O": [[2.37, 4.49, 1.49], [3.58, 8.6, 6.36], [2.5, 10.77, 1.48], [9.26, 8.84, 4.55], [2.5, 7.07, 8.81], [6.97, 10.22, 10.92], [4.35, 10.15, 4.14], [6.56, 6.21, 2.46], [8.26, 1.68, 3.79], [6.94, 10.48, 5.38], [10.52, 7.44, 11.04], [5.9, 1.66, 4.53], [2.17, 5.53, 3.73], [10.92, 11.25, 8.48], [0.41, 7.16, 2.34], [10.91, 0.14, 2.93], [0.54, 8.51, 8.86], [3.23, 3.44, 4.47], [8.52, 6.32, 4.37], [3.02, 8.2, 2.43], [3.43, 2.55, 11.05], [3.75, 4.34, 7.34], [8.06, 5.29, 8.8], [5.53, 8.77, 1.89], [2.32, 0.13, 9.99], [7.81, 8.19, 9.27], [9.9, 9.24, 1.71], [5.1, 11.19, 1.46], [6.24, 8.8, 7.38], [7.33, 6.94, 0.16], [0.27, 8.23, 6.22], [7.54, 10.35, 2.75], [4.99, 10.28, 9.3], [6.06, 4.63, 0.3], [10.85, 5.77, 4.91], [9.42, 0.15, 5.79], [6.83, 6.11, 6.32], [4.96, 3.26, 2.23], [9.53, 3.6, 4.64], [0.03, 4.3, 2.7], [9.57, 2.43, 8.98], [4.07, 1.72, 8.51], [2.18, 10.06, 7.97], [1.4, 4.21, 6.09], [2.41, 2.04, 2.16], [6.93, 1.77, 1.45], [9.3, 6.2, 1.82], [4.61, 7.66, 10.76], [0.19, 10.12, 10.99], [8.98, 7.34, 7.04], [8.12, 11.01, 8.38], [0.61, 2.41, 4.34], [4.63, 11.01, 6.75], [10.06, 4.53, 7.32], [6.33, 8.21, 4.58], [1.83, 6.75, 0.12], [4.6, 6.02, 4.85], [11.22, 5.32, 9.52], [8.95, 0.29, 0.59], [5.45, 6.45, 8.6], [10.84, 1.96, 6.59], [4.16, 6.01, 1.47], [8.19, 4.02, 2.39], [9.01, 4.35, 11.03], [0.45, 1.24, 0.51], [7.87, 1.88, 6.9], [3.76, 4.9, 10.18], [6.58, 4.22, 4.34], [1.55, 3.17, 8.86], [2.24, 6.54, 6.3], [1.03, 10.99, 5.34]], "Ta": [[10.97, 3.76, 5.91], [9.57, 0.93, 7.76], [9.62, 4.31, 9.18], [5.15, 9.41, 5.84], [9.76, 5.0, 3.4], [4.17, 4.1, 0.78], [6.93, 9.78, 9.09], [3.26, 3.39, 8.96], [2.23, 1.03, 0.48], [10.55, 10.88, 1.1], [6.48, 6.11, 4.44], [4.0, 9.9, 2.36], [7.51, 0.98, 5.35], [6.66, 2.74, 3.15], [3.7, 11.21, 8.42], [3.17, 5.01, 5.64], [1.81, 3.46, 3.21], [7.16, 6.78, 8.01], [7.81, 5.2, 0.86], [11.08, 0.67, 4.74], [7.07, 11.25, 1.21], [1.88, 8.13, 7.22], [2.15, 6.55, 2.11], [5.61, 7.21, 0.94]]}}, "density": {"method": "The volume that VASP's r²SCAN+rVV10 gave after the learned potential's quench.", "known_error": "It was 4% from the measured density (root mean square) in 45 oxide glasses and dense films.", "g_per_cm3": 6.6}, "thermal_conductivity": {"method": "Calculated by the harmonic theory of Allen and Feldman, in r²SCAN+rVV10 without spin, by our plane-wave PAW DFT code. That relaxed the cell's atoms again at its volume, to 0.003 eV/Å, and found its force constants by perturbation theory, at 500 eV and Γ. They were interpolated to 4×4×4 wavevectors, with the long-ranged forces of the Born charges. A mode's diffusivity sums its couplings to the others by the heat flux, and we gave that sum's delta function a Gaussian's standard deviation of 1.1 meV, which is four spacings of the lower half of the modes. The modes have Bose–Einstein statistics, and the structure is frozen at every temperature. Anharmonicity, the long free paths of sound waves, any electrons' heat and a film's interfaces are left out.", "known_error": "It usually reads low, and it failed its check on films. For about 55 bulk oxide glasses at room temperature, it gave a median 0.8 of the measured value, and 0.65 to 1.1 for eight in ten. About a quarter of those were measured as diffusivities, which we multiplied by our own heat capacities. For 19 oxide and nitride films the median was 0.8 too, but that range was 0.5 to 1.6, and it predicted the changes between one laboratory's films no better than assuming none. In–Zn and In–Ga–Zn oxides read 0.45 to 0.75, and no oxide of Hf or Zr could be checked. Other temperatures are nearly unchecked, and the cold values can be much lower still, as Si₃N₄'s was at 100 K.", "at_300_k_w_per_m_k": 0.651, "along_x_y_and_z_at_300_k_w_per_m_k": [0.626, 0.616, 0.71], "by_temperature_w_per_m_k": {"100 K": 0.341, "150 K": 0.459, "200 K": 0.543, "250 K": 0.605, "300 K": 0.651, "400 K": 0.712, "500 K": 0.748, "600 K": 0.771}}, "dielectric_response": {"method": "Perturbation theory in r²SCAN+rVV10 by our DFT code, on a shifted 2×2×2 mesh, with the ions' part from the harmonic modes at Γ. One soft mode can dominate that part in a cell.", "known_error": "These weren't themselves checked against measurements. In 356 oxide cells both constants were a median 2% above those of a method in VASP, whose static constant erred by about 25% against measured oxides. That one was 1.6 to 1.8 times too high for five of nine films with much La or Zr, and only 0.4 to 0.6 of the four highest measured constants, those of Nb₂O₅, SrTa₂O₆, LaLuO₃ and a bismuth borate.", "electronic_dielectric_constant": 3.94, "static_dielectric_constant": 15.7, "mean_born_charges_e": {"Al": 3.34, "Nb": 5.16, "O": -2.38, "Ta": 6.06}}, "run_times": ["r²SCAN+rVV10 relaxation, perturbation theory with a field and Allen–Feldman sums in our DFT code (101 atoms): 603 s on 16 vCPUs (AMD EPYC)."]}